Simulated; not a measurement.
{"material": "amorphous Fe₅₆B₁₆Ta₁₆Si₁₂", "nominal_atomic_percent": {"B": 16.0, "Fe": 56.0, "Si": 12.0, "Ta": 16.0}, "how_its_cells_were_made": "The learned potential PET-OMat-S 1.0 cooled 4 melts of about 100 atoms (starting temperature 3700 to 3900 K) at 100 to 110 K/ps, with its pressure corrected to DFT's, to 45% of their starting temperature, and then to 300 K in a few ps. VASP, in r²SCAN at one k-point, with collinear spin from a ferromagnetic start, then relaxed each glass's atoms and volume at 0 K. So fast a quench leaves more disorder than a real glass has, and the composition may really crystallise or unmix.", "cell": "Number 1 of 3. One cell's values scatter about the glass's.", "atoms_in_the_cell": {"B": 16, "Fe": 56, "Si": 12, "Ta": 16}, "structure": {"method": "A learned potential's quench, relaxed in r²SCAN by VASP.", "cubic_cell_side_angstrom": 10.579, "positions_angstrom": {"B": [[1.59, 7.66, 6.15], [6.16, 6.95, 10.11], [0.24, 9.23, 8.76], [5.01, 1.46, 8.73], [0.17, 3.69, 10.01], [6.37, 0.09, 5.42], [3.26, 7.97, 6.26], [1.66, 9.17, 2.99], [5.68, 9.62, 1.13], [5.41, 5.76, 7.22], [7.49, 3.03, 5.2], [2.83, 1.81, 9.6], [4.85, 0.73, 4.52], [5.65, 3.07, 8.73], [6.99, 5.5, 9.77], [5.94, 3.51, 4.7]], "Fe": [[9.18, 3.99, 5.64], [1.47, 0.23, 9.32], [2.09, 8.79, 7.94], [3.06, 2.32, 1.51], [8.94, 4.76, 9.55], [9.2, 2.4, 3.78], [3.31, 0.48, 7.78], [8.73, 7.8, 10.48], [9.33, 6.57, 2.51], [8.4, 9.39, 5.68], [10.43, 8.74, 1.81], [10.2, 10.14, 0.02], [4.32, 9.79, 5.87], [1.0, 2.01, 0.31], [2.41, 3.88, 9.76], [6.91, 7.78, 1.54], [7.42, 1.9, 8.25], [4.96, 0.85, 2.05], [4.98, 5.17, 9.27], [2.45, 6.4, 9.73], [3.03, 0.21, 3.57], [6.92, 3.56, 10.55], [10.33, 8.51, 6.73], [9.59, 3.1, 7.84], [3.17, 8.38, 4.16], [3.63, 3.01, 7.91], [5.86, 5.6, 1.3], [2.95, 4.39, 3.04], [4.15, 2.62, 3.92], [3.59, 9.19, 1.87], [0.38, 5.98, 6.2], [1.25, 2.3, 3.21], [0.23, 0.26, 7.16], [1.65, 8.52, 10.41], [1.92, 9.67, 5.71], [6.56, 1.73, 3.85], [1.59, 0.06, 1.56], [0.7, 4.94, 8.38], [1.28, 2.36, 8.14], [10.34, 7.19, 8.69], [6.44, 8.94, 9.98], [6.85, 5.18, 5.74], [4.57, 7.03, 2.77], [1.69, 3.97, 6.11], [7.91, 10.13, 1.26], [5.43, 3.33, 1.96], [4.32, 7.51, 0.35], [8.33, 1.25, 6.1], [1.45, 4.25, 1.29], [6.44, 0.94, 10.41], [6.85, 6.95, 3.94], [4.56, 2.65, 10.38], [7.04, 4.32, 7.96], [9.62, 3.54, 1.44], [4.93, 6.92, 5.54], [4.35, 4.32, 5.95]], "Si": [[3.02, 5.39, 7.66], [10.02, 1.05, 1.92], [8.12, 5.53, 0.97], [5.16, 5.12, 3.79], [9.08, 5.5, 7.37], [0.09, 2.22, 5.71], [8.52, 8.61, 3.26], [8.16, 0.27, 3.78], [8.9, 6.19, 4.85], [3.7, 4.98, 0.83], [6.35, 8.52, 5.96], [7.57, 2.06, 1.76]], "Ta": [[0.07, 10.55, 4.31], [2.08, 6.91, 2.06], [5.84, 9.38, 3.49], [7.25, 7.11, 8.07], [0.27, 4.73, 3.65], [8.62, 9.82, 8.65], [0.04, 6.03, 0.41], [0.34, 7.72, 4.21], [2.65, 6.04, 4.87], [9.12, 1.82, 10.1], [5.55, 2.04, 6.41], [6.07, 10.23, 7.87], [4.52, 7.82, 8.22], [2.66, 1.63, 5.65], [7.67, 4.39, 3.25], [3.98, 10.32, 10.18]]}}, "density": {"method": "The volume that VASP's r²SCAN gave after the learned potential's quench.", "known_error": "Against 31 measured amorphous metals it was 3% high on average, and its root-mean-square error in a change was 9%.", "g_per_cm3": 9.16}}